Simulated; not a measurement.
{"formula": "Ba2Co(PO4)2", "space_group": "P2_1/c", "property": "magnetic ordering temperature, exchange couplings and magnons", "method": {"name": "r²SCAN+U (U = 2.3 eV on Co) fit to collinear orders' energies, with a classical Monte Carlo", "program": "The DFT code and UppASD 6.0.2", "known_error": "On oxides and fluorides with a U it was mostly too low, and came within a quarter of the measured ordering temperature for 7 of 9 in our first test but only 1 of 11 in a second, where it gave 0.1 to 2 times the measured one, and it was far too high for a ferromagnetic iodide."}, "notes": ["The couplings are from the energies of collinear orders, with the relaxed crystal held. 12 runs were made, in cells of up to 104 atoms. The k-meshes have 8 to 12 points.", "The magnons are from linear spin-wave theory without anisotropy.", "The Curie–Weiss temperature is much rougher than an ordering temperature, and can have the wrong sign where couplings compete.", "A coupling's neighbours are the number of such pairs that an atom of its first site has, on average.", "With the same couplings, quantum spins S would have mean-field and Curie–Weiss temperatures (S + 1)/S times as large as these classical ones.", "With a U the couplings and magnons may still be too strong. Classical spins order too low, which can hide that in the temperature.", "The remaining notes are on the crystal's structure and ground state.", "In our tests on oxides, the gap in r²SCAN with a U missed measured ones by 0.5 eV on average, and was about as often too wide as too narrow.", "r²SCAN+U can choose the wrong magnetic order, or give one to a crystal that really has none."], "structure": {"cell": {"a": 5.304, "b": 8.902, "c": 16.972, "beta": 107.28}, "sites": [["Ba", "4e", 0.0254, 0.1559, 0.2697], ["Ba", "4e", 0.1877, 0.7024, 0.9808], ["Co", "4e", 0.4062, 0.0139, 0.1354], ["P", "4e", 0.1861, 0.0918, 0.9229], ["P", "4e", 0.4187, 0.1106, 0.666], ["O", "4e", 0.1028, 0.6373, 0.6242], ["O", "4e", 0.2229, 0.0963, 0.0151], ["O", "4e", 0.2405, 0.5643, 0.391], ["O", "4e", 0.2452, 0.0307, 0.5879], ["O", "4e", 0.2896, 0.6133, 0.8332], ["O", "4e", 0.3122, 0.2275, 0.1688], ["O", "4e", 0.375, 0.202, 0.8987], ["O", "4e", 0.3913, 0.0266, 0.743]], "relaxed_in": "r²SCAN+U (U = 2.3 eV on Co)", "starting_structure": "a measured one from the Crystallography Open Database"}, "values": {"neel_temperature_K": 3.5, "mean_field_temperature_K": 5.4, "curie_weiss_temperature_K": -5.7, "model_keeps_the_order": true, "magnon_bandwidth_meV": 0.95, "fastest_magnon_speed_km_per_s": 0.55, "slowest_magnon_speed_km_per_s": 0.37, "mean_spins_with_what_they_induce_μB": {"Co": 3.0}, "chief_couplings": [{"pair": "Co–Co", "distance_Å": 4.99, "neighbours": 1, "spins": "parallel", "J_meV": -0.04}, {"pair": "Co–Co", "distance_Å": 5.3, "neighbours": 1, "spins": "opposed", "J_meV": -0.42}, {"pair": "Co–Co", "distance_Å": 5.3, "neighbours": 2, "spins": "opposed", "J_meV": -0.26}, {"pair": "Co–Co", "distance_Å": 5.8, "neighbours": 2, "spins": "opposed", "J_meV": -0.25}, {"pair": "Co–Co", "distance_Å": 7.75, "neighbours": 2, "spins": "parallel", "J_meV": 0.0}]}, "ground_state": {"method": "r²SCAN+U", "program": "dft", "energy_above_hull_meV_per_atom": 11, "magnetic_order": "antiferromagnetic"}, "notes_on_the_results": {"notes": ["They are fitted to E = −Σ J e·e over pairs of unit vectors, so a positive J favours parallel spins. There are 6 couplings, out to 8.9 Å, which take in those of longer bonds. Of the couplings, 1 is too small to tell from none, and taken as none. The fit has no separate term for 2 bonds within that reach. The fit misses the energies by 0.00 meV per spin, where those energies span 1.4 meV per spin.", "All of one atom's couplings add up to: Co +1.39 meV. In such a sum each counts as positive where it favours this order. In the model, parallel spins lie 1.4 meV per spin above this order, with the structure held.", "In the model this order is stable against every small turn, so no spiral, canting or other order lies lower."]}, "run_times": {"this_property": ["r²SCAN+U single point, 12 runs (spin-polarised): from 23 s (52 atoms, 12 k-points) to 76 s (104 atoms, 8 k-points) on 16 vCPUs, summing to 8.6 min.", "UppASD, classical Heisenberg Monte Carlo temperature scan with the model's ground state and spin waves (8 spins and 32 couplings per cell, supercells of some thousands of spins): 28 s on 16 vCPUs (Intel Xeon).", "Together these used 2.4 vCPU-hours."]}}